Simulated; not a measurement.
{"formula": "BaHgSe2", "space_group": "Pmc2_1", "property": "the band gap in LAK, TASK, mTASK or HLE17, semilocal stand-ins for a hybrid", "method": {"name": "a meta-GGA made for gaps, starting from the crystal as relaxed in r²SCAN+rVV10", "program": "VASP 6.6.1", "settings": {"functional": "LAK"}, "run_in": "LAK", "in_general": "Each meta-GGA is self-consistent on the ground state's structure and magnetic order, without spin–orbit coupling. In our tests against measured gaps, mean errors for s–p semiconductors and wide-gap insulators were: TASK +0.1 and −0.5 eV, mTASK +0.4 and +0.5, LAK −0.2 and −2.4, HLE17 −0.3 and −1.7, and r²SCAN −0.6 and −2.5. All were low for oxides with empty d shells, and TASK averaged −0.7 in oxides and fluorides. VASP gives the levels, and our own scripts find the band edges. Any check in GPAW calls Libxc through a wrapper of our own for LAK and HLE17, and makes some of its PAW files afresh."}, "values": {"band_gap_in_LAK_in_eV": 1.37, "excess_of_the_least_direct_gap_over_the_band_gap_in_LAK_in_eV": 0.05}, "structure": {"cell": {"a": 4.374, "b": 14.906, "c": 7.608}, "sites": [["Ba", "2a", 0, 0.1012, 0], ["Ba", "2a", 0, 0.3916, 0.3201], ["Hg", "2b", 0.5, 0.1433, 0.5066], ["Hg", "2b", 0.5, 0.3515, 0.8395], ["Se", "2a", 0, 0.2263, 0.621], ["Se", "2b", 0.5, 0.0164, 0.2755], ["Se", "2b", 0.5, 0.2603, 0.1116], ["Se", "2b", 0.5, 0.4701, 0.6113]], "relaxed_in": "r²SCAN+rVV10", "starting_structure": "a measured one from the Crystallography Open Database"}, "notes_on_the_results": {"notes": ["Band gap in LAK, by VASP, on the structure that r²SCAN+rVV10 gave: 1.37 eV, indirect, from a point near k = (0.05, 0, 0) to the zone-boundary point k = (0, 0.5, 0). At their nearest, the two edges' k-points lie 0.22 Å⁻¹ apart. The least direct gap is 1.42 eV, at the zone-boundary point k = (0, 0.5, 0). Here k is in the reciprocal axes of the conventional cell.", "Band gap in r²SCAN+rVV10 itself, by our DFT code in the ground state: 1.16 eV, indirect, from a point near k = (0.05, 0, 0) to the zone-boundary point k = (0, 0.5, 0)."]}, "run_times": {"this_calculation": ["VASP, LAK ground state and band-edge search (16 atoms, 24 k-points): 11 min on 16 vCPUs (Intel Xeon)."]}}